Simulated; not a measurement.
{"material": "LaGe on GaAs(001)", "family": "metallic compounds on III–V and II–VI semiconductors", "design": {"semiconductor": "GaAs", "face": "(001)", "contact": "LaGe"}, "name": "LaGe on GaAs(001)", "semiconductor": "GaAs", "semiconductor_face": "(001)", "contact": "LaGe", "contact_structure": "relaxed from COD 7222537", "contact_space_group": "Cmcm", "spin": "none, so any magnetic order is left out", "terminating_element": null, "segregated_element": null, "method": "Periodic cells of alternating semiconductor and contact, each with two interfaces and its own orientation of the contact, which takes the strain. The learned potential PET-MAD chose each cell's endings and arrangement. Our DFT code then relaxed all but the semiconductor's middle in r²SCAN (PAW, 480 eV). A barrier joins r²SCAN's Fermi level to the bulk's HSE06 band edges through the electrostatic potential in that middle, with spin–orbit coupling in the valence edge. It and the interface energy are means of the cell's two interfaces. The interface energy is against the bulk semiconductor and the strained contact, whose strain energy is the learned potential's, at the chemical potentials given, which are in the middle of any range that is left free, and against the pure element for any added atoms. That with no reservoir has each cell at the potentials that favour it least, of those that the two crystals allow. A relaxation has settled once its forces are under 0.12 eV/Å and the next step promises under 0.03 eV, or once they are under 0.35 eV/Å and two steps have gained under 0.03 eV.", "check_against_measurements": {"summary": "This method failed its comparison with measurements on such contacts. Against 47 published barriers of cleanly laid contacts on III–V crystals, nearly all pure metals and two on an antimony-covered face, it was 0.30 eV off (root mean square), and 0.19 eV too low on average. The difference between two contacts on one crystal was 0.22 eV off, which is worse than the 0.17 eV of predicting none, though the difference between two semiconductors under one metal did beat that. These compounds, the ordered alloys and interface energies are unchecked. So these values are this method's, and aren't known to be a real contact's.", "properties": {}}, "notes": ["arsenic's chemical potential is against its layers as r²SCAN relaxed them, which lie much further apart than in grey arsenic", "every interface is clean and at 0 K; the search lets the outer 3 to 4 Å of each crystal mix, which for a reactive metal can take up most or all of the contact, as that may be only 11 Å thick", "the search is short and can miss the lowest arrangement, and the barriers have no image lowering or band bending", "the k-mesh is shifted to leave out the zone's centre, so states at a band's very edge aren't sampled; a negative barrier means that the Fermi level lies in the band, and its size is rough", "VASP supplied the band edges' small steps from the k-mesh to the true extrema, and the spin–orbit shift"], "caution": "Some of these results are doubtful; see the notes after them.", "electron_barrier_eV": 0.36, "hole_barrier_eV": 0.86, "hse06_band_gap_eV": 1.23, "interface_energy_J_per_m2": -0.73, "interface_energy_with_no_reservoir_J_per_m2": 0.16, "values_are": "means over the cells", "cells_without_a_result": 0, "barrier_standard_error_eV": 0.14, "barrier_standard_error_is": "from the 0.14 eV by which such a contact's cells usually scatter", "chemical_potentials_against_the_elements_eV": {"Ga": -0.45, "As": -0.45, "La": -0.95, "Ge": -0.95}, "cells": [{"contact_face": "(010)", "contact_strains_percent": [6.2, -2.4], "area_angstrom2": 96.5, "formula": "As55Ga48Ge24La32", "electron_barrier_eV": 0.36, "hole_barrier_eV": 0.86, "interface_energy_J_per_m2": -0.73, "rough_electron_barriers_at_the_semiconductors_upper_and_lower_faces_from_the_field_in_its_middle_eV": [0.26, 0.47], "k_mesh": [4, 2, 1], "largest_force_eV_per_angstrom": 0.066, "relaxation_settled": true, "thickest_mixed_layer_angstrom": 4.1, "contact_atoms": 56, "contact_atoms_over_3.6_angstrom_from_the_semiconductors": 32, "structure_from_the_learned_potential": {"lattice_angstrom": [[8.019, 0.0, 0.0], [0.0, 12.029, 0.0], [2.882, 4.236, 40.553]], "species": ["La", "La", "La", "Ge", "Ge", "Ge", "Ge", "Ge", "Ge", "As", "La", "La", "La", "As", "La", "As", "La", "La", "As", "As", "As", "As", "Ga", "Ga", "Ga", "Ga", "La", "Ga", "Ga", "As", "As", "As", "As", "As", "As", "Ga", "Ga", "Ga", "Ga", "Ga", "Ga", "As", "As", "As", "As", "As", "As", "Ga", "Ga", "Ga", "Ga", "Ga", "Ga", "As", "As", "As", "As", "As", "As", "Ga", "Ga", "Ga", "Ga", "Ga", "Ga", "As", "As", "As", "As", "As", "As", "Ga", "Ga", "Ga", "Ga", "Ga", "Ga", "As", "As", "As", "As", "As", "As", "Ga", "Ga", "Ga", "Ga", "Ga", "Ga", "As", "As", "As", "As", "As", "As", "Ga", "Ga", "Ga", "Ga", "Ga", "Ga", "As", "As", "As", "As", "As", "As", "Ga", "La", "Ga", "Ga", "Ga", "Ga", "Ga", "As", "As", "As", "As", "La", "La", "La", "La", "As", "La", "La", "As", "Ge", "Ge", "Ge", "Ge", "Ge", "Ge", "La", "La", "La", "La", "La", "La", "Ge", "Ge", "Ge", "Ge", "Ge", "Ge", "La", "La", "La", "La", "La", "La", "Ge", "Ge", "Ge", "Ge", "Ge", "Ge", "La", "La", "La"], "cartesian_positions_angstrom": [[5.316, 1.865, -16.349], [0.102, 9.801, -16.153], [3.134, 5.488, -16.246], [2.213, 2.36, -16.233], [5.092, 10.57, -15.763], [3.134, 8.893, -15.781], [0.16, 0.936, -15.734], [0.163, 6.512, -15.633], [6.103, 5.056, -15.268], [3.385, 2.903, -14.199], [0.555, 3.811, -13.845], [6.022, 7.707, -13.432], [2.164, 12.096, -13.451], [4.047, 9.864, -13.231], [1.986, 7.742, -13.08], [0.088, 9.892, -13.076], [6.112, 11.944, -13.06], [5.374, 3.837, -12.242], [7.903, 5.948, -11.607], [3.969, 6.224, -11.438], [0.022, 1.726, -11.498], [4.035, 1.341, -11.182], [3.226, 10.828, -10.76], [5.374, 10.068, -10.036], [1.882, 6.025, -10.007], [6.01, 6.129, -9.972], [0.314, 10.233, -10.037], [1.948, 1.932, -9.907], [6.123, 1.735, -9.827], [1.973, 8.086, -8.664], [5.98, 3.971, -8.656], [1.984, 4.01, -8.616], [6.033, 8.095, -8.555], [2.052, 0.0, -8.412], [6.135, 11.885, -8.34], [8.002, 4.013, -7.184], [3.953, 8.018, -7.169], [3.991, 4.011, -7.165], [0.071, 7.989, -7.11], [4.044, -0.004, -7.009], [0.108, 0.008, -6.922], [4.019, 2.038, -5.68], [4.008, 6.013, -5.724], [4.006, 9.987, -5.678], [8.017, 2.065, -5.661], [8.005, 5.988, -5.708], [8.032, 9.975, -5.64], [6.015, 10.024, -4.253], [6.015, 2.005, -4.253], [6.015, 6.015, -4.253], [2.005, 10.024, -4.253], [2.005, 2.005, -4.253], [2.005, 6.015, -4.253], [6.015, 0.0, -2.835], [6.015, 4.01, -2.835], [6.015, 8.019, -2.835], [2.005, 12.029, -2.835], [2.005, 4.01, -2.835], [2.005, 8.019, -2.835], [0.0, 8.019, -1.418], [0.0, 0.0, -1.418], [0.0, 4.01, -1.418], [4.01, 8.019, -1.418], [4.01, 0.0, -1.418], [4.01, 4.01, -1.418], [0.0, 10.024, 0.0], [0.0, 2.005, 0.0], [0.0, 6.015, 0.0], [4.01, 10.024, 0.0], [4.01, 2.005, 0.0], [4.01, 6.015, 0.0], [2.005, 6.015, 1.418], [2.005, 10.024, 1.418], [2.005, 2.005, 1.418], [6.015, 6.015, 1.418], [6.015, 10.024, 1.418], [6.015, 2.005, 1.418], [2.005, 8.019, 2.835], [2.005, 12.029, 2.835], [2.005, 4.01, 2.835], [6.015, 8.019, 2.835], [6.015, 12.029, 2.835], [6.015, 4.01, 2.835], [4.01, 4.01, 4.253], [4.01, 8.019, 4.253], [4.01, 0.0, 4.253], [8.019, 4.01, 4.253], [8.019, 8.019, 4.253], [8.019, 0.0, 4.253], [3.984, 6.011, 5.702], [3.982, 10.03, 5.69], [3.977, 2.005, 5.68], [8.065, 6.002, 5.681], [8.083, 10.032, 5.674], [8.022, 2.002, 5.694], [6.049, 10.147, 6.974], [6.053, 6.07, 7.014], [5.985, 2.042, 7.049], [1.996, 1.986, 7.134], [2.013, 9.962, 7.194], [1.988, 6.06, 7.181], [5.959, 8.169, 8.34], [5.934, 0.06, 8.498], [5.938, 4.001, 8.52], [1.99, 11.993, 8.607], [1.992, 3.983, 8.602], [2.055, 7.995, 8.742], [7.846, 7.972, 9.801], [4.403, 6.428, 9.969], [7.912, 12.039, 9.912], [7.939, 3.96, 9.942], [4.005, 11.757, 10.023], [3.91, 3.596, 10.149], [4.353, 9.434, 11.066], [7.803, 9.959, 11.399], [7.711, 5.962, 11.432], [7.894, 2.007, 11.559], [3.827, 1.727, 11.634], [1.892, 7.933, 12.368], [1.773, 11.951, 12.629], [5.844, 11.903, 12.728], [5.762, 3.821, 12.723], [3.949, 6.027, 12.913], [6.222, 7.933, 13.36], [1.769, 3.95, 13.27], [3.732, 9.975, 13.592], [1.152, 6.751, 15.333], [7.21, 5.115, 15.333], [4.085, 2.688, 15.325], [1.949, 1.292, 15.414], [6.782, 10.737, 15.485], [4.718, 9.169, 15.789], [4.167, 5.929, 15.882], [1.709, 9.874, 16.008], [7.042, 1.931, 15.966], [1.612, 3.956, 17.217], [4.32, 12.011, 17.067], [6.973, 7.898, 17.38], [7.288, 11.194, 17.982], [1.876, 7.153, 17.995], [4.578, 3.12, 17.955], [1.399, 0.739, 18.016], [3.978, 8.674, 18.288], [6.672, 4.69, 17.944], [6.999, 1.924, 19.672], [1.631, 10.038, 19.718], [4.252, 5.843, 19.662], [3.018, 1.927, 20.525], [5.652, 10.044, 20.484], [0.306, 5.855, 20.451], [0.618, 3.135, 22.121], [3.338, 11.211, 22.297], [5.885, 7.184, 21.894], [2.683, 4.751, 22.23], [5.445, 0.684, 22.146], [-0.018, 8.658, 21.93], [0.394, 11.938, 23.062], [2.873, 8.093, 22.836], [5.661, 3.833, 22.9]]}, "structure_relaxed_in_r2scan": {"lattice_angstrom": [[8.019, 0.0, 0.0], [0.0, 12.029, 0.0], [2.862, 4.266, 40.544]], "species": ["La", "La", "La", "Ge", "Ge", "Ge", "Ge", "Ge", "Ge", "As", "La", "La", "La", "As", "La", "As", "La", "La", "As", "As", "As", "As", "Ga", "Ga", "Ga", "Ga", "La", "Ga", "Ga", "As", "As", "As", "As", "As", "As", "Ga", "Ga", "Ga", "Ga", "Ga", "Ga", "As", "As", "As", "As", "As", "As", "Ga", "Ga", "Ga", "Ga", "Ga", "Ga", "As", "As", "As", "As", "As", "As", "Ga", "Ga", "Ga", "Ga", "Ga", "Ga", "As", "As", "As", "As", "As", "As", "Ga", "Ga", "Ga", "Ga", "Ga", "Ga", "As", "As", "As", "As", "As", "As", "Ga", "Ga", "Ga", "Ga", "Ga", "Ga", "As", "As", "As", "As", "As", "As", "Ga", "Ga", "Ga", "Ga", "Ga", "Ga", "As", "As", "As", "As", "As", "As", "Ga", "La", "Ga", "Ga", "Ga", "Ga", "Ga", "As", "As", "As", "As", "La", "La", "La", "La", "As", "La", "La", "As", "Ge", "Ge", "Ge", "Ge", "Ge", "Ge", "La", "La", "La", "La", "La", "La", "Ge", "Ge", "Ge", "Ge", "Ge", "Ge", "La", "La", "La", "La", "La", "La", "Ge", "Ge", "Ge", "Ge", "Ge", "Ge", "La", "La", "La"], "cartesian_positions_angstrom": [[5.307, 1.867, -16.345], [0.09, 9.768, -16.213], [3.055, 5.447, -16.288], [2.202, 2.342, -16.207], [5.07, 10.548, -15.72], [3.127, 8.906, -15.79], [0.159, 0.916, -15.718], [0.1, 6.479, -15.648], [6.065, 5.008, -15.297], [3.347, 2.988, -14.201], [0.481, 3.754, -13.858], [6.044, 7.694, -13.503], [2.249, 12.054, -13.549], [4.074, 9.806, -13.137], [2.005, 7.669, -13.173], [0.151, 9.844, -13.136], [6.151, 11.872, -13.077], [5.335, 3.808, -12.252], [7.916, 5.93, -11.577], [3.986, 6.218, -11.407], [0.044, 1.657, -11.449], [4.053, 1.315, -11.163], [3.229, 10.859, -10.728], [5.426, 10.111, -10.164], [1.889, 6.041, -9.982], [6.016, 6.15, -9.945], [0.353, 10.303, -10.111], [1.977, 1.928, -9.875], [6.132, 1.734, -9.791], [1.958, 8.11, -8.654], [6.001, 3.984, -8.637], [2.006, 4.02, -8.598], [6.013, 8.145, -8.568], [2.047, 0.005, -8.368], [6.12, 11.871, -8.328], [8.015, 4.022, -7.171], [3.948, 8.023, -7.186], [4.009, 4.018, -7.152], [0.038, 7.999, -7.13], [4.053, 0.003, -7.004], [0.086, 0.023, -6.92], [4.02, 2.043, -5.666], [4.008, 6.026, -5.715], [4.003, 9.987, -5.67], [8.016, 2.076, -5.644], [8.006, 6.003, -5.697], [8.032, 9.98, -5.635], [6.015, 10.024, -4.253], [6.015, 2.005, -4.253], [6.015, 6.015, -4.253], [2.005, 10.024, -4.253], [2.005, 2.005, -4.253], [2.005, 6.015, -4.253], [6.015, 0.0, -2.835], [6.015, 4.01, -2.835], [6.015, 8.019, -2.835], [2.005, 12.029, -2.835], [2.005, 4.01, -2.835], [2.005, 8.019, -2.835], [0.0, 8.019, -1.418], [0.0, 0.0, -1.418], [0.0, 4.01, -1.418], [4.01, 8.019, -1.418], [4.01, 0.0, -1.418], [4.01, 4.01, -1.418], [0.0, 10.024, 0.0], [0.0, 2.005, 0.0], [0.0, 6.015, 0.0], [4.01, 10.024, 0.0], [4.01, 2.005, 0.0], [4.01, 6.015, 0.0], [2.005, 6.015, 1.418], [2.005, 10.024, 1.418], [2.005, 2.005, 1.418], [6.015, 6.015, 1.418], [6.015, 10.024, 1.418], [6.015, 2.005, 1.418], [2.005, 8.019, 2.835], [2.005, 12.029, 2.835], [2.005, 4.01, 2.835], [6.015, 8.019, 2.835], [6.015, 12.029, 2.835], [6.015, 4.01, 2.835], [4.01, 4.01, 4.253], [4.01, 8.019, 4.253], [4.01, 0.0, 4.253], [8.019, 4.01, 4.253], [8.019, 8.019, 4.253], [8.019, 0.0, 4.253], [3.99, 6.013, 5.687], [3.989, 10.028, 5.684], [3.973, 2.0, 5.669], [8.081, 6.002, 5.658], [8.092, 10.03, 5.664], [8.023, 1.996, 5.679], [6.061, 10.13, 6.98], [6.066, 6.052, 7.0], [5.987, 2.032, 7.038], [1.994, 1.968, 7.135], [2.019, 9.941, 7.196], [1.998, 6.032, 7.177], [5.986, 8.147, 8.33], [5.932, 0.046, 8.492], [5.931, 4.008, 8.46], [1.996, 11.977, 8.591], [2.008, 3.962, 8.589], [2.111, 7.967, 8.715], [7.896, 7.97, 9.763], [4.465, 6.474, 10.072], [7.919, 12.046, 9.889], [7.927, 3.954, 9.888], [4.006, 11.701, 10.023], [3.93, 3.623, 10.159], [4.411, 9.464, 11.185], [7.895, 9.983, 11.401], [7.682, 5.946, 11.376], [7.888, 2.032, 11.498], [3.834, 1.705, 11.596], [1.87, 7.952, 12.346], [1.772, 11.978, 12.646], [5.849, 11.895, 12.77], [5.707, 3.801, 12.778], [3.944, 6.057, 12.982], [6.288, 7.94, 13.388], [1.691, 3.997, 13.405], [3.702, 9.993, 13.618], [1.091, 6.815, 15.28], [7.228, 5.142, 15.338], [4.036, 2.69, 15.369], [1.936, 1.27, 15.465], [6.769, 10.791, 15.532], [4.762, 9.23, 15.76], [4.162, 5.956, 15.961], [1.673, 9.926, 16.031], [7.006, 1.949, 16.007], [1.586, 3.958, 17.31], [4.306, 12.007, 17.222], [6.972, 7.931, 17.416], [7.301, 11.208, 18.041], [1.885, 7.174, 18.041], [4.568, 3.157, 17.98], [1.363, 0.784, 18.064], [3.953, 8.737, 18.23], [6.638, 4.743, 17.962], [6.982, 1.974, 19.705], [1.641, 10.05, 19.753], [4.25, 5.897, 19.713], [2.977, 1.962, 20.504], [5.639, 10.047, 20.47], [0.274, 5.901, 20.425], [0.589, 3.151, 22.165], [3.33, 11.223, 22.283], [5.883, 7.203, 21.936], [2.618, 4.764, 22.231], [5.399, 0.726, 22.163], [-0.038, 8.725, 21.951], [0.361, 11.909, 23.048], [2.863, 8.079, 22.798], [5.623, 3.887, 22.876]]}}], "notes_on_the_results": {"notes": ["in cell 1 the two interfaces together are rich in the semiconductor's anions, as the search could choose among a face's endings and add atoms; a real contact with fewer to draw on could have another barrier", "in its cell the two crystals have mixed, so the interface isn't abrupt: the barrier there is that of the mixed layer found, and not of the contact's own crystal and face, and the interface energy includes the heat of that reaction, as far as this thin cell and short search let it go", "the search could add or remove atoms at the chemical potentials given, as if from a reservoir, and the interface energy includes what that gained; had the two crystals been their only source, with pure elements left over, the same cells would give 0.16 J/m², or less if those elements reacted in turn", "the calculated gap is 0.2 to 0.4 eV narrower than the measured one"]}, "run_times": ["structure search with the learned potential PET-MAD (159 atoms): 972 s on 16 vCPUs (AMD EPYC).", "r²SCAN relaxation in our DFT code (159 atoms): 477 s on 16 vCPUs (AMD EPYC).", "r²SCAN single point in our DFT code (159 atoms): 211 s on 60 vCPUs (AMD EPYC)."]}